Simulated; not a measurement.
{"formula": "BiNbO4", "space_group": "P-1", "property": "point defect", "of": {"defect": "interstitial Bi"}, "method": {"name": "r²SCAN supercell at one k-point, searched from several starting structures in PBEsol, corrected for its size, and set against HSE06's band edges", "program": "VASP 6.6.1, with our DFT code for the band edges and the permittivity, and pydefect 0.10.1 for the correction", "known_error": "This sort of defect wasn't checked systematically, but donors' levels deeper than 0.1 eV were 0.4 eV from measured ones on average, and anion vacancies' 0.6 eV; formation energies were 0.5 eV off for Schottky and Frenkel pairs, nearly all in halides, and a like calculation of neutral oxygen vacancies was 0.8 eV off."}, "notes": ["Charges from +5 to +1 were calculated, in a supercell of 72 atoms whose images lie 9.7 Å apart. There, at one mean-value k-point, away from Γ, VASP relaxed 19 defect structures with PBEsol, and then, with r²SCAN, the best at each charge that the defect held. A relaxation stops, often at its first step in the second functional, once it is predicted to gain under 4 meV more in the first or 8 meV in the second, and that gain is counted. One that runs out of steps may have up to 50 meV left. The size correction (after Kumagai and Oba) uses a static permittivity of 23 to 68 by axis.", "Each charge's spin was chosen at a k-point that splits degenerate levels, and in PBEsol unless another came close there, so a higher one may be the true one. Only its likeliest places were calculated, so a lower one may have been missed. Only the nearest neighbours are listed, so longer bonds may be left out. In such a compound of Bi and Nb, HSE06's gap may be too wide as well as too narrow, and the levels' depths err with it. The edges' error also passes into the formation energies of charged states, and of those with a shallow or localised carrier.", "The remaining notes are on the crystal's structure and ground state.", "A real form can lie above another if it is made at high pressure or temperature. DFT can also misrank two forms, as r²SCAN puts rutile above anatase, and hcp Co above bcc.", "With spin–orbit coupling a gap in r²SCAN is usually too narrow, so it needn't be nearer the real one than the gap without."], "caution": "Some of these results are doubtful; see the notes after them.", "structure": {"cell": {"a": 5.543, "b": 7.651, "c": 7.973, "alpha": 77.79, "beta": 89.74, "gamma": 92.86}, "sites": [["Bi", "2i", 0.2169, 0.1667, 0.1264], ["Bi", "2i", 0.2651, 0.1219, 0.6282], ["Nb", "2i", 0.255, 0.6747, 0.1779], ["Nb", "2i", 0.2768, 0.6554, 0.6783], ["O", "2i", 0.0386, 0.8442, 0.6472], ["O", "2i", 0.0626, 0.4534, 0.7177], ["O", "2i", 0.0586, 0.894, 0.1765], ["O", "2i", 0.2011, 0.6704, 0.9515], ["O", "2i", 0.3434, 0.6808, 0.4472], ["O", "2i", 0.4209, 0.448, 0.2286], ["O", "2i", 0.4599, 0.1701, 0.8612], ["O", "2i", 0.4943, 0.104, 0.3219]], "relaxed_in": "r²SCAN", "starting_structure": "a measured one from the Crystallography Open Database"}, "values": {"host_band_gap_eV": 3.84, "stable_charges": [3, 1], "further_charges_may_be_stable": true, "transition_levels": [{"charges": "+3/+1", "above_valence_band_eV": 2.86, "below_conduction_band_eV": 0.98}], "formation_energy_with_fermi_level_at_valence_band_top_eV": {"+3": -3.4, "+2": -0.23, "+1": 2.32}, "formation_energy_with_fermi_level_in_mid_gap_eV": 2.37, "growth_for_these_energies": {"favours_the_defect": "most", "chemical_potentials_from_elements_at_0_K_eV": {"Bi": 0.0}, "in_equilibrium_with": ["elemental Bi"]}, "opposite_growth": {"chemical_potentials_from_elements_at_0_K_eV": {"Bi": -2.02}, "in_equilibrium_with": ["O₂ gas at 1000 K and 1 bar", "solid Nb₂O₅ from the Materials Project"], "adds_to_formation_energy_eV": 2.02}, "capture_of_a_carrier": {"charge_before": 1, "captures": "hole", "zero_phonon_line_eV": 2.55, "relaxation_energy_eV": 0.74, "mean_phonon_energy_meV": 43, "huang_rhys_factor": null, "classical_barrier_to_nonradiative_capture_eV": 1.1, "emission_peak_if_radiative_eV": 1.81, "emission_width_at_300_K_eV": 0.51}}, "ground_state": {"method": "r²SCAN", "program": "our DFT code", "energy_above_hull_meV_per_atom": 8, "magnetic_order": "none"}, "notes_on_the_results": {"notes": ["Aligned by the mean electrostatic potential, HSE06's valence-band top lies 0.48 eV below r²SCAN's, and its conduction-band bottom 0.33 eV above r²SCAN's, whose gap is 3.03 eV with the supercell's settings. These values leave out spin–orbit coupling, which narrows the ground state's gap by 0.11 eV. Unless it is said below, a deep level stays put while those edges move, so its depth changes by that edge's shift.", "The level (+3/+1) takes more than one electron at once (negative U), and there the charge +2 lies 0.31 eV higher. It isn't known whether the defect can turn negative.", "At a charge of +3, it has 6 O at 2.16 to 2.52 Å. At a charge of +1, it has 6 O at 2.31 to 2.77 Å, and one Bi atom has moved 1.2 Å away from it. At a charge of +5, it has 6 O at 2.04 to 2.15 Å.", "At a charge of +1 the defect can capture a hole from the valence-band top, which frees 2.55 eV. The atoms then move, by 7.7 amu^½ Å in mass-weighted distance, and give 0.74 eV to phonons, so the emission peaks at 1.81 eV. Of that relaxation, 0.28 eV is the correction for the cell's size, mostly for the ions' polarisation beyond it. The motion and its forces are only those within the cell. By the forces that set off that motion, the phonons' mean energy is 43 meV, and so the Huang–Rhys factor is 17. That makes the band 0.42 eV wide at half its height in the cold, and 0.51 eV at 300 K. The two states' parabolas cross 1.1 eV up, which is the classical barrier to capture without light. Any error in HSE06's gap passes into these energies. This capture is at the level (+2/+1), 2.55 eV above the valence-band top and 1.29 eV below the conduction-band bottom. That isn't among the levels above, since the state at a charge of +2 misses being stable by 0.31 eV where it comes nearest. In that state, with one unpaired electron and 41% of the atoms' spin on one Bi, it has 7 O at 2.30 to 2.76 Å, and one Bi atom has moved 0.9 Å away from it. Stiff modes rule the phonons' mean energy, and far softer ones the atoms' motion, so that Huang–Rhys factor can't be trusted. The hole is taken from its band's edge, though by this method it first traps itself in this crystal, by perhaps 0.29 eV, which would lower the zero-phonon line by as much. In our tests in GaN, this method's emission peaks were 0.15 to 0.9 eV too low.", "At a charge of +5 the correction for the cell's size is 2.1 eV. It takes the charge as a point, and hasn't been tested here at so high a charge, so what rests on that state is less sure than usual.", "These further numbers aren't settled. With a calculated band mass of 1.1 free-electron masses, a hydrogen-like model would bind the electron at a charge of 0 by under 0.01 eV.", "At a charge of +5, but for the move of the valence-band top to HSE06's, holes are bound hardly more deeply than in the perfect crystal, if at all, and may lie on the host. So that charge isn't counted. Whether a charge more positive than +3 is stable isn't known, since that turns on an energy that this method can't give. No charge more negative than +1 was calculated. The defect may rearrange again to take more carriers, so which of those are stable isn't known.", "These numbers aren't settled, and are only for information. With the Fermi level at the valence-band top, the formation energy came out at −4.40 eV at a charge of +5, −3.90 eV at +4 and 6.16 eV or less at 0. A bound isn't a run's energy, but that of the next charge with a weakly bound carrier added. Counted from the valence-band top, the runs put the level (+5/+3) at 0.50 eV.", "O₂ is taken as no richer than at 1000 K and 1 bar, and all else is at 0 K. With the Fermi level less than 1.13 eV above the valence-band top its energy is below zero, so it would form until it had pushed the Fermi level back.", "The remaining notes are on the crystal's structure and ground state.", "The crystal lies 8 meV per atom above another structure of this formula, a measured one (COD 1532718) in space group Pnna.", "Without spin–orbit coupling, a wide gap in r²SCAN of an oxide of Bi is typically within about 10% of the measured edge of absorption."]}, "run_times": {"this_property": ["Our DFT code, r²SCAN single point (24 atoms, 30 k-points): 16 s on 4 vCPUs (AMD EPYC).", "Our DFT code, HSE06 single point with band energies (24 atoms, 18 k-points, bands at 1 k-point): 85 s on 16 vCPUs (AMD EPYC).", "Our DFT code, r²SCAN single point with band energies (24 atoms, 64 k-points, bands at 4 k-points): 11 s on 16 vCPUs (AMD EPYC).", "Our DFT code, r²SCAN DFPT Γ-point phonons, permittivity and Born charges with their ground state (24 atoms, 30 k-points, further k-points of its own for the field's response): 92 s on 16 vCPUs (AMD EPYC).", "pydefect, finite-size charge corrections, 27 runs: 2 to 4 s each on 4 vCPUs, summing to 71 s.", "Its runs, timed or not, include those on the perfect crystal, and any on an element, but not those behind its hull of competing phases."]}}